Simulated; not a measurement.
{"series": "Selective deposition: a molecule's loss from a layer of OctPO₃H₂ [octylphosphonic acid] on each surface, by heat", "what_changes": "the surface", "about": "These values are gathered from the members' own records, and the series may have further members that aren't given here. A pair of members is compared in the methods that have both. The methods disagree on it if two put it in opposite orders, each by more than any stated margin, and it's otherwise too close to tell if one is within that margin. Signs are counted likewise. A percentage is null where the mean size is within the margin. Agreement between methods doesn't show that they're right.", "quantities": [{"quantity": "the energy of the fastest reaction's top, from the reactants, in eV", "methods_and_checks": ["Each member is the first loss from one small, full layer, of a molecule from its better-held half (or of the nearest pairs, for a disulfide). A molecule's going back as it came is left out of the losses by heat. Which sorts were searched depends on what lies near those molecules, such as a proton of the face's, so a difference between members may be their packings' doing. A lower path, or another reaction altogether, may exist. Plane-wave PAW DFT on slabs in the DFT code. Learned potentials proposed the structures, r²SCAN+rVV10 converged them, and any other method is a single point on those. Energies have no zero-point terms. The fastest of the searched reactions is taken for each member, by transition-state theory at 250 °C and 10 Pa, so its sort can change along the series. No rate can exceed the gas's collisions with a site. A star marks what is bound to the surface, and an amorphous face is one small patch, whose sites may not be typical. A product can fall back until its by-product leaves, or until a further step uses it up, which is assumed to take a second. An H atom that splits off an arriving molecule on a metal is assumed not to return. This method's transition states missed our check against measurements: r²SCAN+rVV10 put 18 of 19, mostly of small molecules on silicon and metals, lower against the gas than experiments do, and was off by 0.38 eV on average (76% of their mean size, or 3.7 decades in a rate at 250 °C), and rev-vdW-DF2 by 0.30 eV (59%). A second check judged r²SCAN+rVV10's mean errors by pass marks that we fixed beforehand. Its measurements are mostly of small molecules, and its desorptions mostly of weakly bound ones, near 200 K. The 55 free-energy barriers to desorption from metals were 22% off, mostly too high, which passes, but is no better than guessing one value for all (rev-vdW-DF2 was 30% off, mostly too low, and misses). Without Au and Ag r²SCAN+rVV10's error is 32%, which would miss. The 31 on bare oxides and graphite were 18% off, which passes (rev-vdW-DF2 was 29% off, and misses). The 20 prefactors of desorption were 1.5 decades off, mostly too high, which only just passes, but is no better than guessing one value for all. The 16 free-energy barriers to a first reaction on metals were 26% off, mostly too low, which misses (rev-vdW-DF2 was 26% off, mostly too low, and misses). The 14 free-energy barriers to a layer's decomposition on metals were 51% off, mostly too high, which misses, and is no better than guessing one value for all (rev-vdW-DF2 was 50% off, and misses). The worst was four times too high, in a perfect layer that left its fragments no free site, and 3 more layers gave no value. The 10 chances that a precursor reacts at a collision were 4.2 decades off, too high in 8, which misses, and is no better than guessing one value for all (rev-vdW-DF2 was 4.0 decades off, too high in 8, and misses). About half of those references are our estimates from the dose that saturates a face, whereas the calculation is for its best site. The 12 chances that H₂ or CH₄ reacts at a collision with a metal were 1.6 decades off, too high in 12, which passes (rev-vdW-DF2 was 1.0 decades off, too high in 10, and passes). The 43 full layers' densities were 27% off, which misses. On metals the outcome was right for 42 of 43 molecules that react on heating, and 18 of 27 that leave whole, which misses. Another 5 of its slowest cases hadn't ended. No rate was checked for a precursor of Mo, Ru or Hf, on a native oxide, or for any precursor on a layer. These are calculated steps on ideal slabs, and no forecast of whether or where a film grows, even where the methods agree. A rule that we built on such steps called 22 of 50 published cases of selective deposition rightly (44%), where always saying “no selectivity” gets 25."], "members": [{"member": "amorphous HfO₂ with 6.7 OH per nm²", "note": "OctPO₃H₂* → OctPO₃H₂. Its saddle is very loose, or another motion's. In r²SCAN+rVV10 its products lie 1.18 eV above that top, which can matter more to its rate. The layer is crowded, in that its weakest molecule gains 1.1 eV less than a lone one in r²SCAN+rVV10. Any one molecule's loss can relieve that, so a fast loss may only thin the layer.", "r²SCAN+rVV10": 1.59, "rev-vdW-DF2": 1.45, "optB88-vdW": 1.47, "HSE06-D3(BJ)": 1.54, "ωB97M-V": 1.64}, {"member": "amorphous Si₃N₄ with 4.3 NH₂ and 4.3 NH per nm²", "note": "C₈H₁₈O₃P* + H* → C₈H₁₈ + HO₃P*. In r²SCAN+rVV10 its products lie 0.34 eV above that top, which can matter more to its rate. The layer is crowded, in that its weakest molecule gains 0.5 eV less than a lone one in r²SCAN+rVV10. Any one molecule's loss can relieve that, so a fast loss may only thin the layer.", "r²SCAN+rVV10": 2.9, "rev-vdW-DF2": 2.78, "optB88-vdW": 2.78, "HSE06-D3(BJ)": 3.06, "ωB97M-V": 3.01}, {"member": "bare Cu(111)", "note": "2 PC₈H₁₈O₃* → PC₈H₁₈O₂* + PC₈H₁₇O₃* + HO*. Its cell is the wider one. In 2 PC₈H₁₈O₃* → PC₈H₁₈O₂* + PC₈H₁₇O₃* + HO* nothing was followed to the gas. Its products lie where the path ended, which may be far above their lowest places. So the molecule may decompose nearly as fast as it crosses that top. In C₈H₁₈O₃P* → C₈H₁₇* + HO₃P* nothing was followed to the gas. Its products lie where the path ended, which may be far above their lowest places. So the molecule may decompose nearly as fast as it crosses that top. An acid's layer on a metal may also decompose by C–H scission, which wasn't searched, and so may go far sooner than this. At the top of C₈H₁₈O₃P* → C₈H₁₇* + HO₃P* one of the face's Cu atoms is pulled 2.3 Å out of it. The top's energy includes that, so it isn't the reaction's on a flat face.", "r²SCAN+rVV10": 2.62, "rev-vdW-DF2": 2.6, "optB88-vdW": 2.68}, {"member": "bare Mo(110)", "note": "C₈H₁₈O₃P* → C₈H₁₈O₂P* + O*. Its cell is the wider one. In C₈H₁₈O₃P* → C₈H₁₈O₂P* + O* nothing was followed to the gas. Its products lie where the path ended, which may be far above their lowest places. So the molecule may decompose nearly as fast as it crosses that top. An acid's layer on a metal may also decompose by C–H scission, which wasn't searched, and so may go far sooner than this.", "r²SCAN+rVV10": 1.58, "rev-vdW-DF2": 1.49, "optB88-vdW": 1.59}, {"member": "bare Ru(0001)", "note": "3 PC₈H₁₈O₃* → P₂C₁₆H₃₅O₅* + PC₈H₁₇O₃* + H₂O*. Bonds changed as its surface was relaxed, so that may differ from its description. Bonds other than its own changed too, and the energies include that. Its cell is the wider one. In 3 PC₈H₁₈O₃* → P₂C₁₆H₃₅O₅* + PC₈H₁₇O₃* + H₂O* nothing was followed to the gas. Its products lie where the path ended, which may be far above their lowest places. So the molecule may decompose nearly as fast as it crosses that top. An acid's layer on a metal may also decompose by C–H scission, which wasn't searched, and so may go far sooner than this.", "r²SCAN+rVV10": 1.51, "rev-vdW-DF2": 1.28, "optB88-vdW": 1.28}, {"member": "bare TiN(100)", "note": "4 PC₈H₁₈O₃* → P₂C₁₆H₃₄O₅* + PC₈H₁₉O₃* + PC₈H₁₇O₃* + H₂O*. A stretch of its way has no located saddle, and a higher one may lie there. Its saddle is very loose, or another motion's. Bonds other than its own changed too, and the energies include that. Its cell is the wider one. In 4 PC₈H₁₈O₃* → P₂C₁₆H₃₄O₅* + PC₈H₁₉O₃* + PC₈H₁₇O₃* + H₂O* nothing was followed to the gas. Its products lie where the path ended, which may be far above their lowest places. So the molecule may decompose nearly as fast as it crosses that top. An acid's layer on a metal may also decompose by C–H scission, which wasn't searched, and so may go far sooner than this.", "r²SCAN+rVV10": 2.08, "rev-vdW-DF2": 1.8, "optB88-vdW": 1.75}, {"member": "bare W(110)", "note": "C₈H₁₈O₃P* → C₈H₁₈O₂P* + O*. Its top has no imaginary vibration among the atoms that were moved, so it's very flat, or needs more of the face to move. One of its bonds parts where no saddle was located, so its saddle is that of another stage. Its cell is the wider one. In C₈H₁₈O₃P* → C₈H₁₈O₂P* + O* nothing was followed to the gas. Its products lie where the path ended, which may be far above their lowest places. So the molecule may decompose nearly as fast as it crosses that top. In PC₈H₁₉O₃* → C₈H₁₈ + PHO₃* nothing was followed to the gas. Its products lie where the path ended, which may be far above their lowest places. So the molecule may decompose nearly as fast as it crosses that top. An acid's layer on a metal may also decompose by C–H scission, which wasn't searched, and so may go far sooner than this.", "r²SCAN+rVV10": 0.93, "rev-vdW-DF2": 0.88, "optB88-vdW": 0.98}], "agreement": {"margin": 0.03, "all methods": {"on_each_member's_sign": {"agree": 7, "disagree": 0}, "on_each_pair's_order": {"agree": 20, "disagree": 0, "too_close_to_tell": 1}}, "rev-vdW-DF2 against r²SCAN+rVV10": {"on_each_member's_sign": {"agree": 7, "disagree": 0}, "on_each_pair's_order": {"agree": 20, "disagree": 0, "too_close_to_tell": 1}, "mean_difference": -0.133, "mean_absolute_difference_as_percent_of_the_mean_size": 7.0, "mean_absolute_difference_in_changes_between_members_as_percent_of_their_mean_size": 13.8}, "optB88-vdW against r²SCAN+rVV10": {"on_each_member's_sign": {"agree": 7, "disagree": 0}, "on_each_pair's_order": {"agree": 20, "disagree": 0, "too_close_to_tell": 1}, "mean_difference": -0.0971, "mean_absolute_difference_as_percent_of_the_mean_size": 7.0, "mean_absolute_difference_in_changes_between_members_as_percent_of_their_mean_size": 21.6}, "HSE06-D3(BJ) against r²SCAN+rVV10": {"on_each_member's_sign": {"agree": 2, "disagree": 0}, "on_each_pair's_order": {"agree": 1, "disagree": 0}, "mean_difference": 0.055, "mean_absolute_difference_as_percent_of_the_mean_size": 4.7, "mean_absolute_difference_in_changes_between_members_as_percent_of_their_mean_size": 16.0}, "ωB97M-V against r²SCAN+rVV10": {"on_each_member's_sign": {"agree": 2, "disagree": 0}, "on_each_pair's_order": {"agree": 1, "disagree": 0}, "mean_difference": 0.08, "mean_absolute_difference_as_percent_of_the_mean_size": 3.6, "mean_absolute_difference_in_changes_between_members_as_percent_of_their_mean_size": 4.6}}}, {"quantity": "the fastest reaction's effective free-energy barrier G at 250 °C, in eV, such that its rate for a site is (kT/h) exp(−G/kT)", "methods_and_checks": ["Each member is the first loss from one small, full layer, of a molecule from its better-held half (or of the nearest pairs, for a disulfide). A molecule's going back as it came is left out of the losses by heat. Which sorts were searched depends on what lies near those molecules, such as a proton of the face's, so a difference between members may be their packings' doing. A lower path, or another reaction altogether, may exist. Plane-wave PAW DFT on slabs in the DFT code. Learned potentials proposed the structures, r²SCAN+rVV10 converged them, and any other method is a single point on those. Energies have no zero-point terms. The fastest of the searched reactions is taken for each member, by transition-state theory at 250 °C and 10 Pa, so its sort can change along the series. No rate can exceed the gas's collisions with a site. A star marks what is bound to the surface, and an amorphous face is one small patch, whose sites may not be typical. A product can fall back until its by-product leaves, or until a further step uses it up, which is assumed to take a second. An H atom that splits off an arriving molecule on a metal is assumed not to return. This method's transition states missed our check against measurements: r²SCAN+rVV10 put 18 of 19, mostly of small molecules on silicon and metals, lower against the gas than experiments do, and was off by 0.38 eV on average (76% of their mean size, or 3.7 decades in a rate at 250 °C), and rev-vdW-DF2 by 0.30 eV (59%). A second check judged r²SCAN+rVV10's mean errors by pass marks that we fixed beforehand. Its measurements are mostly of small molecules, and its desorptions mostly of weakly bound ones, near 200 K. The 55 free-energy barriers to desorption from metals were 22% off, mostly too high, which passes, but is no better than guessing one value for all (rev-vdW-DF2 was 30% off, mostly too low, and misses). Without Au and Ag r²SCAN+rVV10's error is 32%, which would miss. The 31 on bare oxides and graphite were 18% off, which passes (rev-vdW-DF2 was 29% off, and misses). The 20 prefactors of desorption were 1.5 decades off, mostly too high, which only just passes, but is no better than guessing one value for all. The 16 free-energy barriers to a first reaction on metals were 26% off, mostly too low, which misses (rev-vdW-DF2 was 26% off, mostly too low, and misses). The 14 free-energy barriers to a layer's decomposition on metals were 51% off, mostly too high, which misses, and is no better than guessing one value for all (rev-vdW-DF2 was 50% off, and misses). The worst was four times too high, in a perfect layer that left its fragments no free site, and 3 more layers gave no value. The 10 chances that a precursor reacts at a collision were 4.2 decades off, too high in 8, which misses, and is no better than guessing one value for all (rev-vdW-DF2 was 4.0 decades off, too high in 8, and misses). About half of those references are our estimates from the dose that saturates a face, whereas the calculation is for its best site. The 12 chances that H₂ or CH₄ reacts at a collision with a metal were 1.6 decades off, too high in 12, which passes (rev-vdW-DF2 was 1.0 decades off, too high in 10, and passes). The 43 full layers' densities were 27% off, which misses. On metals the outcome was right for 42 of 43 molecules that react on heating, and 18 of 27 that leave whole, which misses. Another 5 of its slowest cases hadn't ended. No rate was checked for a precursor of Mo, Ru or Hf, on a native oxide, or for any precursor on a layer. These are calculated steps on ideal slabs, and no forecast of whether or where a film grows, even where the methods agree. A rule that we built on such steps called 22 of 50 published cases of selective deposition rightly (44%), where always saying “no selectivity” gets 25."], "members": [{"member": "amorphous HfO₂ with 6.7 OH per nm²", "note": "OctPO₃H₂* → OctPO₃H₂. Its saddle is very loose, or another motion's. In r²SCAN+rVV10 its products lie 1.18 eV above that top, which can matter more to its rate. In r²SCAN+rVV10 that rate is 10^-3.2 s⁻¹. The layer is crowded, in that its weakest molecule gains 1.1 eV less than a lone one in r²SCAN+rVV10. Any one molecule's loss can relieve that, so a fast loss may only thin the layer.", "r²SCAN+rVV10": 1.68, "rev-vdW-DF2": 1.47, "optB88-vdW": 2.01, "HSE06-D3(BJ)": 1.65, "ωB97M-V": 1.98}, {"member": "amorphous Si₃N₄ with 4.3 NH₂ and 4.3 NH per nm²", "note": "C₈H₁₈O₃P* + H* → C₈H₁₈ + HO₃P*. In r²SCAN+rVV10 its products lie 0.34 eV above that top, which can matter more to its rate. In r²SCAN+rVV10 that rate is 10^-13.0 s⁻¹. The layer is crowded, in that its weakest molecule gains 0.5 eV less than a lone one in r²SCAN+rVV10. Any one molecule's loss can relieve that, so a fast loss may only thin the layer.", "r²SCAN+rVV10": 2.71, "rev-vdW-DF2": 2.58, "optB88-vdW": 2.59, "HSE06-D3(BJ)": 2.86, "ωB97M-V": 2.82}, {"member": "bare Cu(111)", "note": "2 PC₈H₁₈O₃* → PC₈H₁₈O₂* + PC₈H₁₇O₃* + HO*. No value is given, since a reaction is crossed far faster than any lasts, so that the rate would rest on what happens next. Its cell is the wider one. In 2 PC₈H₁₈O₃* → PC₈H₁₈O₂* + PC₈H₁₇O₃* + HO* nothing was followed to the gas. Its products lie where the path ended, which may be far above their lowest places. So the molecule may decompose nearly as fast as it crosses that top. In C₈H₁₈O₃P* → C₈H₁₇* + HO₃P* nothing was followed to the gas. Its products lie where the path ended, which may be far above their lowest places. So the molecule may decompose nearly as fast as it crosses that top. An acid's layer on a metal may also decompose by C–H scission, which wasn't searched, and so may go far sooner than this. At the top of C₈H₁₈O₃P* → C₈H₁₇* + HO₃P* one of the face's Cu atoms is pulled 2.3 Å out of it. The top's energy includes that, so it isn't the reaction's on a flat face."}, {"member": "bare Mo(110)", "note": "C₈H₁₈O₃P* → C₈H₁₈O₂P* + O*. No value is given, since a reaction is crossed far faster than any lasts, so that the rate would rest on what happens next. Its cell is the wider one. In C₈H₁₈O₃P* → C₈H₁₈O₂P* + O* nothing was followed to the gas. Its products lie where the path ended, which may be far above their lowest places. So the molecule may decompose nearly as fast as it crosses that top. An acid's layer on a metal may also decompose by C–H scission, which wasn't searched, and so may go far sooner than this."}, {"member": "bare Ru(0001)", "note": "3 PC₈H₁₈O₃* → P₂C₁₆H₃₅O₅* + PC₈H₁₇O₃* + H₂O*. Bonds changed as its surface was relaxed, so that may differ from its description. Bonds other than its own changed too, and the energies include that. No value is given, since a reaction is crossed far faster than any lasts, so that the rate would rest on what happens next. Its cell is the wider one. In 3 PC₈H₁₈O₃* → P₂C₁₆H₃₅O₅* + PC₈H₁₇O₃* + H₂O* nothing was followed to the gas. Its products lie where the path ended, which may be far above their lowest places. So the molecule may decompose nearly as fast as it crosses that top. An acid's layer on a metal may also decompose by C–H scission, which wasn't searched, and so may go far sooner than this."}, {"member": "bare TiN(100)", "note": "4 PC₈H₁₈O₃* → P₂C₁₆H₃₄O₅* + PC₈H₁₉O₃* + PC₈H₁₇O₃* + H₂O*. A stretch of its way has no located saddle, and a higher one may lie there. Its saddle is very loose, or another motion's. Bonds other than its own changed too, and the energies include that. No value is given, since a reaction is crossed far faster than any lasts, so that the rate would rest on what happens next. Its cell is the wider one. In 4 PC₈H₁₈O₃* → P₂C₁₆H₃₄O₅* + PC₈H₁₉O₃* + PC₈H₁₇O₃* + H₂O* nothing was followed to the gas. Its products lie where the path ended, which may be far above their lowest places. So the molecule may decompose nearly as fast as it crosses that top. An acid's layer on a metal may also decompose by C–H scission, which wasn't searched, and so may go far sooner than this."}, {"member": "bare W(110)", "note": "C₈H₁₈O₃P* → C₈H₁₈O₂P* + O*. Its top has no imaginary vibration among the atoms that were moved, so it's very flat, or needs more of the face to move. One of its bonds parts where no saddle was located, so its saddle is that of another stage. No value is given, since a reaction is crossed far faster than any lasts, so that the rate would rest on what happens next. Its cell is the wider one. In C₈H₁₈O₃P* → C₈H₁₈O₂P* + O* nothing was followed to the gas. Its products lie where the path ended, which may be far above their lowest places. So the molecule may decompose nearly as fast as it crosses that top. In PC₈H₁₉O₃* → C₈H₁₈ + PHO₃* nothing was followed to the gas. Its products lie where the path ended, which may be far above their lowest places. So the molecule may decompose nearly as fast as it crosses that top. An acid's layer on a metal may also decompose by C–H scission, which wasn't searched, and so may go far sooner than this."}], "agreement": {"margin": 0.05, "all methods": {"on_each_member's_sign": {"agree": 2, "disagree": 0}, "on_each_pair's_order": {"agree": 1, "disagree": 0}}, "rev-vdW-DF2 against r²SCAN+rVV10": {"on_each_member's_sign": {"agree": 2, "disagree": 0}, "on_each_pair's_order": {"agree": 1, "disagree": 0}, "mean_difference": -0.17, "mean_absolute_difference_as_percent_of_the_mean_size": 7.7, "mean_absolute_difference_in_changes_between_members_as_percent_of_their_mean_size": 7.8}, "optB88-vdW against r²SCAN+rVV10": {"on_each_member's_sign": {"agree": 2, "disagree": 0}, "on_each_pair's_order": {"agree": 1, "disagree": 0}, "mean_difference": 0.105, "mean_absolute_difference_as_percent_of_the_mean_size": 10.3, "mean_absolute_difference_in_changes_between_members_as_percent_of_their_mean_size": 43.7}, "HSE06-D3(BJ) against r²SCAN+rVV10": {"on_each_member's_sign": {"agree": 2, "disagree": 0}, "on_each_pair's_order": {"agree": 1, "disagree": 0}, "mean_difference": 0.06, "mean_absolute_difference_as_percent_of_the_mean_size": 4.1, "mean_absolute_difference_in_changes_between_members_as_percent_of_their_mean_size": 17.5}, "ωB97M-V against r²SCAN+rVV10": {"on_each_member's_sign": {"agree": 2, "disagree": 0}, "on_each_pair's_order": {"agree": 1, "disagree": 0}, "mean_difference": 0.205, "mean_absolute_difference_as_percent_of_the_mean_size": 9.3, "mean_absolute_difference_in_changes_between_members_as_percent_of_their_mean_size": 18.4}}}]}